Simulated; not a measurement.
{"material": "amorphous Al₀.₇Mg₀.₃O₁.₃₅ on GaSb", "family": "amorphous insulators on silicon, germanium and other cubic channels", "design": {"channel": "GaSb", "host": "Al", "guest": "Mg", "share": 0.3, "nitrogen": 0}, "what": "one periodic stack of amorphous Al₀.₇Mg₀.₃O₁.₃₅ and GaSb(001), with two interfaces", "formula": "Al56Ga48Mg24O120Sb40", "method": "A stack is periodic, with two abrupt interfaces on GaSb(001), and has no native oxide, interlayer, hydrogen or fixed charge. Both of the channel's faces end in Ga. The insulator has just enough extra anions to take the electrons of the faces' cut bonds. The insulator was melted and quenched between the faces by the learned potential PET-MAD, with every mass set to 25 u, under restraints that keep the channel whole, its back bonds free of anions, the anions apart and the film unpolarised. Then r²SCAN relaxed it for up to about eight steps at one k-point, with the channel's inner planes held, and lined up the two sides by the potentials at their atoms. The insulator's edges are medians over 6 cells of the glass alone, which PET-MAD quenched and r²SCAN relaxed. They are from PBE0 with 1/ε∞ of exact exchange, in one snapshot of PET-MAD's zero-point and 300 K vibrations. The channel's edges are HSE06's at r²SCAN's lattice, with the valence edge raised as spin–orbit coupling raises r²SCAN's. The code is our DFT code, but for the channel's lattice and spin–orbit shift and the glass's ε∞, which are VASP's.", "check_against_measurements": {"summary": "This method failed its check, against internal photoemission from one group on 12 channels and photoemission from seven groups on silicon. Between channels, a change in the insulator's conduction edge over the channel's valence edge was 0.68 eV off (root mean square), where 0.5 was allowed and predicting no change gives 0.70. A change of insulator was 0.69 eV off for electrons, against 0.64, and 0.87 for holes, against 0.92. Without silica, both were about twice as far off as predicting no change. Against internal photoemission, the conduction edges of insulators other than silica lay 0.5 eV too low on silicon, on average, and 0.5 eV too high on germanium. Barriers for holes were 0.7 eV too high on average, and Al₂O₃'s and HfO₂'s on silicon 0.9 to 2.3 eV too high. Nine of the alloy channels weren't compared, SiGe among them. The channel's gap, which the barrier for electrons subtracts, is unchecked, as are the density, the permittivity and the bonds.", "properties": {}}, "caveats": ["The potential feels no long-range field, and it sets where the ions near the interface end up, and so the interface's dipole. Melting eight pairs again in r²SCAN moved their mean barriers by up to 0.7 eV, and the standard errors leave that out.", "A stack has a gap if r²SCAN gives it over 0.3 eV at its one k-point. The others are averaged in, and the mean is unsound if they are the majority.", "By our own rule, a cell is partly crystallised if its cations' strongest Bragg peak is over half a perfect crystal's. Glassy ones have 0.15 to 0.4 of it, and some lie between.", "The hybrid's gaps of these glasses can miss those of real films by about 2 eV either way. Silica's is 9.9 eV against a measured 8.9 (Afanas'ev and Stesmans, 2000)."], "against_photoemission": "This very pair wasn't compared. In the check's Al₂O₃ on GaSb, the insulator's conduction edge over the channel's valence edge is within 0.1 eV of one group's measured value, and the barrier for holes is 1.14 eV above what follows from that group's gap of the insulator. This design may miss by another amount.", "this_stack": {"electron_barrier_ev": 2.503, "hole_barrier_ev": 3.936, "r2scan_gap_at_one_k_point_ev": 1.092}, "mean_of_all_stacks": {"electron_barrier_ev": 2.167, "hole_barrier_ev": 4.273, "percent_with_a_gap": 100.0}, "partly_crystallised": false, "strongest_bragg_peak_of_the_cations": 0.11, "mean_atom_of_the_channel_faces": {"bonds_to_insulator_anions": 1.938, "bonds_to_insulator_cations": 0.25, "bonds_along_the_face": 0.0, "share_with_under_four_bonds": 0.062}, "largest_force_left_ev_angstrom": 0.108, "quench_ps": 13.8, "structure_from_learned_potential": {"lattice_angstrom": [[12.272, 0.0, 0.0], [0.0, 12.272, 0.0], [0.0, 0.0, 33.454]], "sites_fractional": [["Ga", 0.9885, 0.9461, 0.4611], ["Ga", 0.2705, 0.2585, 0.4547], ["Ga", 0.0444, 0.5184, 0.4609], ["Ga", 0.2906, 0.782, 0.4492], ["Ga", 0.4901, 0.9994, 0.4526], ["Ga", 0.7742, 0.2616, 0.4612], ["Ga", 0.4734, 0.4421, 0.4619], ["Ga", 0.7503, 0.7625, 0.4597], ["Sb", 0.1267, 0.3714, 0.4127], ["Sb", 0.3721, 0.1235, 0.4064], ["Sb", 0.1265, 0.866, 0.4088], ["Sb", 0.3854, 0.6114, 0.4154], ["Sb", 0.6301, 0.3677, 0.414], ["Sb", 0.8861, 0.114, 0.4191], ["Sb", 0.624, 0.8749, 0.4115], ["Sb", 0.8812, 0.6229, 0.4184], ["Ga", 0.9988, 0.2463, 0.3683], ["Ga", 0.2462, 0.9988, 0.3644], ["Ga", 0.9939, 0.7425, 0.3664], ["Ga", 0.2507, 0.5012, 0.3677], ["Ga", 0.5025, 0.2489, 0.3656], ["Ga", 0.7517, 0.002, 0.3684], ["Ga", 0.5003, 0.7449, 0.3676], ["Ga", 0.7544, 0.5027, 0.369], ["Sb", 0.125, 0.125, 0.321], ["Sb", 0.375, 0.375, 0.321], ["Sb", 0.125, 0.625, 0.321], ["Sb", 0.375, 0.875, 0.321], ["Sb", 0.625, 0.125, 0.321], ["Sb", 0.875, 0.375, 0.321], ["Sb", 0.625, 0.625, 0.321], ["Sb", 0.875, 0.875, 0.321], ["Ga", 0.0, 0.0, 0.2751], ["Ga", 0.25, 0.25, 0.2751], ["Ga", 0.0, 0.5, 0.2751], ["Ga", 0.25, 0.75, 0.2751], ["Ga", 0.5, 0.0, 0.2751], ["Ga", 0.75, 0.25, 0.2751], ["Ga", 0.5, 0.5, 0.2751], ["Ga", 0.75, 0.75, 0.2751], ["Sb", 0.125, 0.375, 0.2293], ["Sb", 0.375, 0.125, 0.2293], ["Sb", 0.125, 0.875, 0.2293], ["Sb", 0.375, 0.625, 0.2293], ["Sb", 0.625, 0.375, 0.2293], ["Sb", 0.875, 0.125, 0.2293], ["Sb", 0.625, 0.875, 0.2293], ["Sb", 0.875, 0.625, 0.2293], ["Ga", 0.0, 0.25, 0.1834], ["Ga", 0.25, 0.0, 0.1834], ["Ga", 0.0, 0.75, 0.1834], ["Ga", 0.25, 0.5, 0.1834], ["Ga", 0.5, 0.25, 0.1834], ["Ga", 0.75, 0.0, 0.1834], ["Ga", 0.5, 0.75, 0.1834], ["Ga", 0.75, 0.5, 0.1834], ["Sb", 0.125, 0.125, 0.1376], ["Sb", 0.375, 0.375, 0.1376], ["Sb", 0.125, 0.625, 0.1376], ["Sb", 0.375, 0.875, 0.1376], ["Sb", 0.625, 0.125, 0.1376], ["Sb", 0.875, 0.375, 0.1376], ["Sb", 0.625, 0.625, 0.1376], ["Sb", 0.875, 0.875, 0.1376], ["Ga", 0.9936, 0.0058, 0.0941], ["Ga", 0.2438, 0.2625, 0.0902], ["Ga", 0.0015, 0.4966, 0.0876], ["Ga", 0.2421, 0.7589, 0.0919], ["Ga", 0.4862, 0.0124, 0.0915], ["Ga", 0.7526, 0.2499, 0.0936], ["Ga", 0.4905, 0.5094, 0.093], ["Ga", 0.75, 0.7483, 0.0912], ["Sb", 0.132, 0.3811, 0.037], ["Sb", 0.3797, 0.1547, 0.0434], ["Sb", 0.1186, 0.8923, 0.0471], ["Sb", 0.3763, 0.646, 0.0463], ["Sb", 0.6277, 0.3845, 0.0537], ["Sb", 0.8801, 0.1329, 0.0464], ["Sb", 0.6115, 0.8779, 0.0515], ["Sb", 0.8735, 0.6262, 0.0416], ["Ga", 0.0224, 0.2234, 0.9936], ["Ga", 0.2252, 0.0484, 0.0057], ["Ga", 0.9626, 0.7971, 0.0052], ["Ga", 0.2611, 0.5411, 0.9936], ["Ga", 0.5268, 0.2755, 0.998], ["Ga", 0.7507, 0.9908, 0.0123], ["Ga", 0.5275, 0.7466, 0.9973], ["Ga", 0.7162, 0.5186, 0.0024], ["O", 0.7165, 0.1947, 0.6809], ["O", 0.3819, 0.4921, 0.7554], ["Al", 0.2853, 0.9091, 0.9368], ["Mg", 0.3622, 0.087, 0.7197], ["Al", 0.9565, 0.982, 0.6507], ["O", 0.7619, 0.1327, 0.8949], ["O", 0.081, 0.9174, 0.6711], ["O", 0.6403, 0.0131, 0.701], ["O", 0.7751, 0.5169, 0.8578], ["O", 0.8354, 0.0473, 0.5447], ["Al", 0.0816, 0.7247, 0.7549], ["O", 0.4152, 0.5052, 0.61], ["O", 0.5379, 0.7813, 0.944], ["O", 0.4271, 0.9954, 0.7617], ["O", 0.5346, 0.0863, 0.9087], ["Mg", 0.0431, 0.8101, 0.5468], ["Mg", 0.4321, 0.8227, 0.7512], ["Al", 0.9903, 0.3749, 0.699], ["O", 0.8809, 0.7183, 0.8503], ["O", 0.5435, 0.6585, 0.5602], ["O", 0.9088, 0.4458, 0.5791], ["Al", 0.3998, 0.656, 0.8361], ["Mg", 0.1528, 0.0635, 0.5269], ["Mg", 0.4801, 0.8392, 0.8875], ["Mg", 0.5625, 0.0202, 0.5489], ["O", 0.1154, 0.1991, 0.6596], ["Al", 0.0969, 0.8255, 0.9248], ["O", 0.5478, 0.4851, 0.5042], ["O", 0.9278, 0.2509, 0.9515], ["Al", 0.6008, 0.7891, 0.637], ["Al", 0.0952, 0.1639, 0.6082], ["O", 0.6346, 0.7682, 0.8703], ["O", 0.4026, 0.102, 0.8374], ["O", 0.1325, 0.1353, 0.9695], ["O", 0.0769, 0.7553, 0.8819], ["Al", 0.6725, 0.1997, 0.7867], ["O", 0.8289, 0.8661, 0.9981], ["Mg", 0.879, 0.9619, 0.7851], ["O", 0.7492, 0.5264, 0.5425], ["Al", 0.6213, 0.6618, 0.6954], ["O", 0.559, 0.6512, 0.6464], ["Al", 0.7599, 0.373, 0.8562], ["O", 0.3699, 0.5743, 0.9505], ["Al", 0.1896, 0.9133, 0.7085], ["Al", 0.7539, 0.0281, 0.852], ["Al", 0.1482, 0.9283, 0.6228], ["Mg", 0.3815, 0.3335, 0.7649], ["Al", 0.1244, 0.598, 0.8382], ["Al", 0.8221, 0.7891, 0.5983], ["O", 0.1462, 0.3729, 0.8802], ["O", 0.7723, 0.7454, 0.924], ["O", 0.2708, 0.1473, 0.8935], ["O", 0.8544, 0.8757, 0.4744], ["Al", 0.6037, 0.7951, 0.5442], ["O", 0.8316, 0.524, 0.7706], ["O", 0.8453, 0.1619, 0.6076], ["O", 0.7451, 0.596, 0.7002], ["O", 0.6661, 0.7082, 0.5027], ["Al", 0.5044, 0.5346, 0.9495], ["Al", 0.4055, 0.0758, 0.8898], ["Al", 0.425, 0.6375, 0.5896], ["O", 0.4411, 0.1193, 0.568], ["O", 0.1042, 0.6527, 0.5525], ["O", 0.3907, 0.3251, 0.4796], ["O", 0.5815, 0.5712, 0.9079], ["Al", 0.7749, 0.8072, 0.8695], ["O", 0.4136, 0.5142, 0.842], ["O", 0.8851, 0.8222, 0.5531], ["O", 0.3411, 0.6927, 0.7874], ["Mg", 0.2742, 0.4267, 0.8462], ["Mg", 0.0205, 0.363, 0.8477], ["O", 0.1872, 0.5699, 0.6297], ["Mg", 0.5627, 0.042, 0.6506], ["Al", 0.3265, 0.0565, 0.5852], ["Al", 0.8918, 0.5797, 0.8781], ["O", 0.7186, 0.3861, 0.722], ["Al", 0.6268, 0.2861, 0.7072], ["O", 0.1691, 0.6306, 0.7313], ["Al", 0.8007, 0.5347, 0.5947], ["Mg", 0.1295, 0.993, 0.78], ["O", 0.5009, 0.8888, 0.642], ["O", 0.523, 0.0849, 0.4946], ["O", 0.5984, 0.8388, 0.7628], ["O", 0.1661, 0.5805, 0.9569], ["O", 0.9864, 0.2693, 0.7329], ["O", 0.7397, 0.3218, 0.8067], ["Mg", 0.1172, 0.5571, 0.6827], ["Al", 0.2154, 0.6391, 0.5188], ["Mg", 0.8824, 0.4001, 0.9371], ["O", 0.6748, 0.9113, 0.5259], ["Al", 0.8235, 0.8766, 0.9431], ["O", 0.8205, 0.302, 0.5119], ["Al", 0.414, 0.269, 0.6687], ["Al", 0.2726, 0.1711, 0.8375], ["Al", 0.894, 0.1925, 0.9036], ["O", 0.9791, 0.4746, 0.5072], ["O", 0.8773, 0.3247, 0.8814], ["Mg", 0.0542, 0.4995, 0.5628], ["Mg", 0.9135, 0.6215, 0.802], ["O", 0.0427, 0.2134, 0.5619], ["O", 0.535, 0.674, 0.814], ["O", 0.0476, 0.0268, 0.6106], ["Mg", 0.1081, 0.4947, 0.9144], ["O", 0.3056, 0.3393, 0.6417], ["Al", 0.207, 0.6837, 0.5965], ["O", 0.5186, 0.6562, 0.7299], ["O", 0.1756, 0.5758, 0.4757], ["O", 0.5121, 0.3923, 0.9579], ["O", 0.954, 0.5164, 0.6975], ["O", 0.2011, 0.0487, 0.7249], ["O", 0.9413, 0.7005, 0.7482], ["O", 0.3768, 0.7168, 0.8822], ["O", 0.4758, 0.8654, 0.5462], ["Al", 0.3534, 0.8767, 0.5207], ["O", 0.3252, 0.9682, 0.9802], ["O", 0.2292, 0.7776, 0.9405], ["O", 0.6379, 0.3575, 0.8823], ["O", 0.3171, 0.855, 0.6967], ["O", 0.866, 0.0806, 0.827], ["Al", 0.6758, 0.8897, 0.7238], ["O", 0.4379, 0.1301, 0.6677], ["O", 0.991, 0.2388, 0.8156], ["O", 0.1593, 0.0913, 0.8244], ["Al", 0.72, 0.4353, 0.771], ["O", 0.6369, 0.2252, 0.9608], ["O", 0.5981, 0.4834, 0.7896], ["Al", 0.6354, 0.7007, 0.9179], ["O", 0.9939, 0.5317, 0.8427], ["O", 0.052, 0.9492, 0.5105], ["Mg", 0.8896, 0.1963, 0.5522], ["O", 0.8968, 0.3365, 0.6622], ["O", 0.2738, 0.9729, 0.5455], ["O", 0.9735, 0.8319, 0.9505], ["Mg", 0.0579, 0.1295, 0.7121], ["O", 0.0177, 0.1257, 0.8893], ["O", 0.8517, 0.658, 0.6118], ["Al", 0.2701, 0.5786, 0.7658], ["O", 0.1915, 0.4167, 0.5716], ["Mg", 0.7867, 0.4533, 0.6742], ["O", 0.6338, 0.0879, 0.8176], ["O", 0.1305, 0.8086, 0.5982], ["Mg", 0.4166, 0.188, 0.5154], ["Al", 0.2106, 0.296, 0.6785], ["Al", 0.6061, 0.8092, 0.8152], ["Al", 0.8658, 0.5964, 0.7264], ["Al", 0.6364, 0.3533, 0.9338], ["O", 0.5936, 0.6035, 0.9859], ["O", 0.1295, 0.4028, 0.6916], ["Al", 0.6248, 0.5825, 0.5253], ["O", 0.2598, 0.7707, 0.5049], ["O", 0.2242, 0.1551, 0.5863], ["O", 0.6779, 0.798, 0.5932], ["O", 0.8208, 0.9287, 0.892], ["Al", 0.7684, 0.0744, 0.7128], ["O", 0.5305, 0.3486, 0.6742], ["O", 0.7871, 0.1612, 0.7562], ["O", 0.1525, 0.9598, 0.9212], ["Mg", 0.575, 0.5098, 0.8516], ["O", 0.238, 0.1883, 0.5032], ["O", 0.5058, 0.8992, 0.8329], ["O", 0.3816, 0.8981, 0.4686], ["O", 0.3037, 0.2924, 0.8136], ["O", 0.3413, 0.7366, 0.6176], ["O", 0.1313, 0.8546, 0.7502], ["Al", 0.0098, 0.8024, 0.8417], ["O", 0.3049, 0.6217, 0.5593], ["Al", 0.2805, 0.6542, 0.9174], ["O", 0.6448, 0.0394, 0.6007], ["Al", 0.4933, 0.0231, 0.8076], ["O", 0.3205, 0.2608, 0.7128], ["Al", 0.3662, 0.8537, 0.647], ["O", 0.7439, 0.8872, 0.824], ["O", 0.8066, 0.9418, 0.7345], ["O", 0.2084, 0.5828, 0.8794], ["O", 0.2863, 0.9651, 0.6262], ["O", 0.1938, 0.5177, 0.8037], ["Al", 0.2776, 0.4592, 0.6106], ["O", 0.6693, 0.7955, 0.6839], ["O", 0.9506, 0.5307, 0.9212], ["O", 0.5668, 0.2411, 0.7531], ["O", 0.9943, 0.0698, 0.7629], ["Al", 0.1446, 0.1029, 0.9159], ["Al", 0.8154, 0.9191, 0.5232], ["O", 0.3709, 0.9424, 0.8993], ["Al", 0.9249, 0.1958, 0.7722], ["O", 0.0708, 0.7066, 0.8077], ["Mg", 0.5536, 0.4825, 0.6378], ["Al", 0.7818, 0.0374, 0.5944], ["Al", 0.657, 0.105, 0.9313], ["O", 0.0106, 0.9307, 0.822], ["O", 0.724, 0.9984, 0.9577], ["O", 0.7069, 0.4698, 0.6253], ["O", 0.8485, 0.9222, 0.624], ["Al", 0.4983, 0.5754, 0.7721], ["O", 0.7399, 0.4328, 0.9572], ["Al", 0.8398, 0.2114, 0.6554], ["Al", 0.0136, 0.0982, 0.8347], ["O", 0.9029, 0.0892, 0.6809], ["Mg", 0.1859, 0.2782, 0.548], ["Al", 0.8571, 0.4343, 0.5295]]}, "structure_after_r2scan": {"lattice_angstrom": [[12.272, 0.0, 0.0], [0.0, 12.272, 0.0], [0.0, 0.0, 33.454]], "sites_fractional": [["Ga", 0.9878, 0.9451, 0.4609], ["Ga", 0.2705, 0.2573, 0.455], ["Ga", 0.0422, 0.5169, 0.4603], ["Ga", 0.2898, 0.7822, 0.4487], ["Ga", 0.4914, 0.9976, 0.4526], ["Ga", 0.7724, 0.2577, 0.4611], ["Ga", 0.4749, 0.44, 0.4623], ["Ga", 0.75, 0.7618, 0.4596], ["Sb", 0.1276, 0.3706, 0.4127], ["Sb", 0.3729, 0.1231, 0.4065], ["Sb", 0.1264, 0.8663, 0.4085], ["Sb", 0.3845, 0.6107, 0.4163], ["Sb", 0.63, 0.3655, 0.4139], ["Sb", 0.8861, 0.1131, 0.4192], ["Sb", 0.624, 0.8733, 0.4114], ["Sb", 0.881, 0.6234, 0.4186], ["Ga", 0.999, 0.2463, 0.3683], ["Ga", 0.2462, 0.9992, 0.3644], ["Ga", 0.9938, 0.7422, 0.3662], ["Ga", 0.2511, 0.5016, 0.3678], ["Ga", 0.5025, 0.2484, 0.3653], ["Ga", 0.7511, 0.0011, 0.3684], ["Ga", 0.4988, 0.743, 0.3677], ["Ga", 0.7545, 0.5024, 0.3691], ["Sb", 0.125, 0.125, 0.321], ["Sb", 0.375, 0.375, 0.321], ["Sb", 0.125, 0.625, 0.321], ["Sb", 0.375, 0.875, 0.321], ["Sb", 0.625, 0.125, 0.321], ["Sb", 0.875, 0.375, 0.321], ["Sb", 0.625, 0.625, 0.321], ["Sb", 0.875, 0.875, 0.321], ["Ga", 0.0, 0.0, 0.2751], ["Ga", 0.25, 0.25, 0.2751], ["Ga", 0.0, 0.5, 0.2751], ["Ga", 0.25, 0.75, 0.2751], ["Ga", 0.5, 0.0, 0.2751], ["Ga", 0.75, 0.25, 0.2751], ["Ga", 0.5, 0.5, 0.2751], ["Ga", 0.75, 0.75, 0.2751], ["Sb", 0.125, 0.375, 0.2293], ["Sb", 0.375, 0.125, 0.2293], ["Sb", 0.125, 0.875, 0.2293], ["Sb", 0.375, 0.625, 0.2293], ["Sb", 0.625, 0.375, 0.2293], ["Sb", 0.875, 0.125, 0.2293], ["Sb", 0.625, 0.875, 0.2293], ["Sb", 0.875, 0.625, 0.2293], ["Ga", 0.0, 0.25, 0.1834], ["Ga", 0.25, 0.0, 0.1834], ["Ga", 0.0, 0.75, 0.1834], ["Ga", 0.25, 0.5, 0.1834], ["Ga", 0.5, 0.25, 0.1834], ["Ga", 0.75, 0.0, 0.1834], ["Ga", 0.5, 0.75, 0.1834], ["Ga", 0.75, 0.5, 0.1834], ["Sb", 0.125, 0.125, 0.1376], ["Sb", 0.375, 0.375, 0.1376], ["Sb", 0.125, 0.625, 0.1376], ["Sb", 0.375, 0.875, 0.1376], ["Sb", 0.625, 0.125, 0.1376], ["Sb", 0.875, 0.375, 0.1376], ["Sb", 0.625, 0.625, 0.1376], ["Sb", 0.875, 0.875, 0.1376], ["Ga", 0.9948, 0.0045, 0.0936], ["Ga", 0.2436, 0.2635, 0.0899], ["Ga", 0.0012, 0.4964, 0.0873], ["Ga", 0.2417, 0.7599, 0.0914], ["Ga", 0.4864, 0.0116, 0.0914], ["Ga", 0.7539, 0.249, 0.0933], ["Ga", 0.49, 0.5092, 0.0929], ["Ga", 0.7496, 0.7483, 0.0912], ["Sb", 0.1298, 0.3796, 0.0358], ["Sb", 0.3797, 0.1537, 0.0432], ["Sb", 0.1191, 0.8916, 0.0457], ["Sb", 0.3753, 0.6451, 0.0457], ["Sb", 0.6267, 0.3821, 0.0537], ["Sb", 0.8798, 0.1307, 0.0456], ["Sb", 0.6095, 0.8751, 0.051], ["Sb", 0.8718, 0.6249, 0.0413], ["Ga", 0.0227, 0.2186, 0.9928], ["Ga", 0.2277, 0.0471, 0.0046], ["Ga", 0.9615, 0.7948, 0.0049], ["Ga", 0.2591, 0.5386, 0.9932], ["Ga", 0.527, 0.2725, 0.9979], ["Ga", 0.7507, 0.9873, 0.0125], ["Ga", 0.5264, 0.7428, 0.9969], ["Ga", 0.7154, 0.5154, 0.0023], ["O", 0.7182, 0.1895, 0.6805], ["O", 0.3833, 0.4853, 0.755], ["Al", 0.2858, 0.9052, 0.9362], ["Mg", 0.3621, 0.0789, 0.719], ["Al", 0.9577, 0.9744, 0.6511], ["O", 0.7611, 0.1288, 0.8943], ["O", 0.0817, 0.9072, 0.6707], ["O", 0.6404, 0.0076, 0.7003], ["O", 0.7758, 0.5117, 0.8569], ["O", 0.8363, 0.0438, 0.5444], ["Al", 0.082, 0.7181, 0.755], ["O", 0.4148, 0.4998, 0.6083], ["O", 0.5389, 0.7771, 0.9438], ["O", 0.4277, 0.9864, 0.7607], ["O", 0.5348, 0.0805, 0.9078], ["Mg", 0.0425, 0.8066, 0.5464], ["Mg", 0.4334, 0.8133, 0.7509], ["Al", 0.9905, 0.37, 0.6988], ["O", 0.8815, 0.7123, 0.8506], ["O", 0.5424, 0.6561, 0.5593], ["O", 0.9089, 0.4404, 0.5784], ["Al", 0.3976, 0.6475, 0.8362], ["Mg", 0.1498, 0.0617, 0.5272], ["Mg", 0.4795, 0.8314, 0.8867], ["Mg", 0.5641, 0.0176, 0.5486], ["O", 0.1138, 0.1957, 0.6598], ["Al", 0.0964, 0.8241, 0.925], ["O", 0.5505, 0.4811, 0.5042], ["O", 0.9277, 0.2448, 0.9509], ["Al", 0.6012, 0.7827, 0.6362], ["Al", 0.0957, 0.1582, 0.6086], ["O", 0.6348, 0.7607, 0.8698], ["O", 0.402, 0.0934, 0.8362], ["O", 0.1342, 0.1341, 0.9688], ["O", 0.0764, 0.7525, 0.8826], ["Al", 0.6712, 0.1937, 0.7862], ["O", 0.827, 0.862, 0.9981], ["Mg", 0.879, 0.9549, 0.7847], ["O", 0.7503, 0.5245, 0.5424], ["Al", 0.6206, 0.6573, 0.6953], ["O", 0.5594, 0.6452, 0.6462], ["Al", 0.7591, 0.3679, 0.8557], ["O", 0.3691, 0.5726, 0.9511], ["Al", 0.1902, 0.9059, 0.7083], ["Al", 0.7533, 0.022, 0.8515], ["Al", 0.1494, 0.9221, 0.6226], ["Mg", 0.387, 0.3261, 0.7647], ["Al", 0.1253, 0.5881, 0.8368], ["Al", 0.8227, 0.7837, 0.5978], ["O", 0.1464, 0.3655, 0.8796], ["O", 0.7719, 0.742, 0.9243], ["O", 0.2724, 0.1414, 0.8926], ["O", 0.854, 0.8746, 0.4737], ["Al", 0.6031, 0.7926, 0.5434], ["O", 0.8315, 0.5176, 0.7701], ["O", 0.8486, 0.1575, 0.6076], ["O", 0.7443, 0.5915, 0.7003], ["O", 0.6656, 0.7053, 0.5018], ["Al", 0.5033, 0.532, 0.9499], ["Al", 0.4061, 0.0685, 0.8886], ["Al", 0.4235, 0.6324, 0.5881], ["O", 0.4421, 0.1156, 0.5676], ["O", 0.1031, 0.6486, 0.5516], ["O", 0.3905, 0.3243, 0.4795], ["O", 0.5817, 0.5661, 0.9084], ["Al", 0.7746, 0.8018, 0.8693], ["O", 0.4135, 0.5063, 0.8422], ["O", 0.8841, 0.817, 0.5522], ["O", 0.3377, 0.6832, 0.7879], ["Mg", 0.2755, 0.4176, 0.8453], ["Mg", 0.0205, 0.3562, 0.847], ["O", 0.1879, 0.5653, 0.6291], ["Mg", 0.5631, 0.0363, 0.6498], ["Al", 0.3273, 0.0535, 0.5853], ["Al", 0.8921, 0.5735, 0.8779], ["O", 0.7167, 0.3807, 0.7215], ["Al", 0.6266, 0.2797, 0.7065], ["O", 0.1686, 0.6233, 0.7312], ["Al", 0.8016, 0.53, 0.5946], ["Mg", 0.1289, 0.9854, 0.78], ["O", 0.5018, 0.883, 0.6405], ["O", 0.5258, 0.0844, 0.494], ["O", 0.6003, 0.8315, 0.7625], ["O", 0.1668, 0.5768, 0.9552], ["O", 0.9846, 0.2639, 0.7325], ["O", 0.738, 0.3161, 0.8063], ["Mg", 0.1165, 0.5523, 0.6822], ["Al", 0.2137, 0.6384, 0.5176], ["Mg", 0.8815, 0.3943, 0.9371], ["O", 0.6753, 0.908, 0.5249], ["Al", 0.8219, 0.8744, 0.943], ["O", 0.821, 0.2993, 0.511], ["Al", 0.4133, 0.262, 0.6682], ["Al", 0.2732, 0.1641, 0.8367], ["Al", 0.8936, 0.1874, 0.9028], ["O", 0.9786, 0.4722, 0.5066], ["O", 0.8759, 0.3198, 0.8813], ["Mg", 0.054, 0.4958, 0.5626], ["Mg", 0.9121, 0.6144, 0.8021], ["O", 0.0458, 0.2025, 0.5607], ["O", 0.5325, 0.6684, 0.8136], ["O", 0.0492, 0.0213, 0.6115], ["Mg", 0.1083, 0.4884, 0.9134], ["O", 0.3052, 0.3346, 0.6418], ["Al", 0.2073, 0.679, 0.5956], ["O", 0.5168, 0.6519, 0.7295], ["O", 0.1727, 0.5768, 0.4743], ["O", 0.5113, 0.3895, 0.9584], ["O", 0.953, 0.5113, 0.6973], ["O", 0.2005, 0.0416, 0.7243], ["O", 0.9414, 0.6951, 0.7484], ["O", 0.3757, 0.7098, 0.8821], ["O", 0.4758, 0.8637, 0.5448], ["Al", 0.3522, 0.8761, 0.5202], ["O", 0.327, 0.9668, 0.979], ["O", 0.2286, 0.7745, 0.9407], ["O", 0.6373, 0.3543, 0.882], ["O", 0.317, 0.8485, 0.6956], ["O", 0.8657, 0.073, 0.8266], ["Al", 0.6759, 0.8844, 0.7233], ["O", 0.4374, 0.1231, 0.6669], ["O", 0.9891, 0.2329, 0.8152], ["O", 0.1585, 0.0857, 0.824], ["Al", 0.7194, 0.4295, 0.7705], ["O", 0.6341, 0.2215, 0.9602], ["O", 0.5981, 0.4786, 0.7892], ["Al", 0.636, 0.6958, 0.9178], ["O", 0.9942, 0.5248, 0.8427], ["O", 0.0516, 0.9448, 0.5102], ["Mg", 0.8911, 0.1929, 0.5518], ["O", 0.8971, 0.3323, 0.6619], ["O", 0.2734, 0.9731, 0.5449], ["O", 0.9728, 0.8337, 0.9506], ["Mg", 0.0582, 0.1246, 0.7126], ["O", 0.0173, 0.1204, 0.8888], ["O", 0.8539, 0.6531, 0.6116], ["Al", 0.2698, 0.5693, 0.7652], ["O", 0.1911, 0.4129, 0.5715], ["Mg", 0.7864, 0.4486, 0.6741], ["O", 0.6329, 0.0814, 0.8168], ["O", 0.1319, 0.8039, 0.5971], ["Mg", 0.4174, 0.1852, 0.515], ["Al", 0.2106, 0.2913, 0.6789], ["Al", 0.6063, 0.8028, 0.8148], ["Al", 0.8655, 0.5918, 0.7262], ["Al", 0.6349, 0.3505, 0.9335], ["O", 0.5919, 0.5996, 0.9867], ["O", 0.1297, 0.3985, 0.6919], ["Al", 0.6257, 0.5802, 0.5253], ["O", 0.2583, 0.7705, 0.504], ["O", 0.2264, 0.1528, 0.5879], ["O", 0.6787, 0.7927, 0.5924], ["O", 0.8169, 0.9247, 0.8917], ["Al", 0.7683, 0.0686, 0.7124], ["O", 0.5307, 0.3409, 0.673], ["O", 0.7857, 0.1551, 0.7559], ["O", 0.1532, 0.9575, 0.9215], ["Mg", 0.5746, 0.5043, 0.8516], ["O", 0.2391, 0.186, 0.5031], ["O", 0.5061, 0.8928, 0.8324], ["O", 0.3808, 0.8977, 0.468], ["O", 0.3066, 0.2848, 0.8128], ["O", 0.3419, 0.7308, 0.6166], ["O", 0.1324, 0.8474, 0.75], ["Al", 0.011, 0.7951, 0.8416], ["O", 0.3043, 0.6195, 0.5575], ["Al", 0.2771, 0.6494, 0.9172], ["O", 0.647, 0.0364, 0.6001], ["Al", 0.4935, 0.0157, 0.8065], ["O", 0.3214, 0.2543, 0.7124], ["Al", 0.3674, 0.8475, 0.6461], ["O", 0.743, 0.8804, 0.8238], ["O", 0.8065, 0.9365, 0.7341], ["O", 0.2081, 0.5772, 0.8783], ["O", 0.2873, 0.9589, 0.6253], ["O", 0.1928, 0.5063, 0.8026], ["Al", 0.2775, 0.4538, 0.6107], ["O", 0.6684, 0.7907, 0.6833], ["O", 0.9508, 0.5242, 0.921], ["O", 0.5654, 0.2358, 0.7525], ["O", 0.9941, 0.0647, 0.7629], ["Al", 0.1449, 0.1001, 0.9151], ["Al", 0.816, 0.9163, 0.5229], ["O", 0.3711, 0.9356, 0.8984], ["Al", 0.9234, 0.1906, 0.7718], ["O", 0.0719, 0.6988, 0.8078], ["Mg", 0.5531, 0.4768, 0.6369], ["Al", 0.7842, 0.0335, 0.5944], ["Al", 0.6567, 0.1011, 0.9306], ["O", 0.0108, 0.9227, 0.8213], ["O", 0.7248, 0.9963, 0.9578], ["O", 0.7074, 0.4653, 0.625], ["O", 0.8502, 0.9168, 0.6235], ["Al", 0.4983, 0.5698, 0.7716], ["O", 0.7391, 0.4279, 0.9575], ["Al", 0.8422, 0.2062, 0.6555], ["Al", 0.0126, 0.0929, 0.834], ["O", 0.9035, 0.0827, 0.6807], ["Mg", 0.188, 0.2731, 0.5489], ["Al", 0.8572, 0.4319, 0.5291]]}, "definitions": "The barrier for holes is the channel's valence edge less the insulator's, and that for electrons is the insulator's conduction edge less the channel's. By our own rule, the glass's valence edge passes over one filled level for every 20 anions, which in oxides usually puts it 0.2 to 0.7 eV under the highest, and with nitrogen can put it further. Its conduction edge passes over up to as many empty levels that are spread over fewer than ten atoms.", "run_times": ["r²SCAN and HSE06 on the channel's crystal in our DFT code (8 atoms): 64 s on 16 vCPUs (AMD EPYC).", "melt, quench and vibrations of the glass with PET-MAD, 6 runs (127 atoms): 1,155 to 2,069 s each on 4 vCPUs (AMD EPYC, Intel Xeon).", "r²SCAN relaxation of the glass in our DFT code, 6 runs (127 atoms): 81 to 301 s each on 16 vCPUs (AMD EPYC, Intel Xeon).", "levels of the glass in our DFT code, once with HSE06 and twice with dielectric-dependent PBE0, 6 runs (127 atoms): 262 to 543 s each on 16 vCPUs (Intel Xeon).", "melt and quench of the insulator on the channel with PET-MAD, 10 runs (288 atoms): 866 to 2,105 s each on 16 vCPUs (AMD EPYC, Intel Xeon).", "r²SCAN relaxation of the stack in our DFT code, 10 runs (288 atoms): 220 to 825 s each on 16 vCPUs (AMD EPYC, Intel Xeon)."]}